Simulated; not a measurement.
{"formula": "Ca2ZnZrS5", "space_group": "Cmc2_1", "property": "Bader charges", "method": {"name": "r²SCAN, with Bader's analysis of the density", "program": "our DFT code", "known_error": "In our tests on over 100 crystals, our DFT code's and VASP's mean charges of an element differed by 0.01 e in the median, and by about 0.3 e at most, in perchlorates, where our DFT code's match a calculation with all the electrons."}, "notes": ["Sites are numbered by element in the order of the structure's list, and are given only where an element's atoms differ by 0.05 e or more.", "A Bader charge is not an oxidation state: in a salt it's usually smaller, and in an alloy it also counts how the atoms share the space.", "Our own script averages the atoms' charges, and gives any maximum of the density on a bond between two like atoms of a non-metal or metalloid to those atoms.", "The remaining notes are on the crystal's structure and ground state.", "The gap in r²SCAN is typically 20 to 30% too narrow, by our tests."], "structure": {"cell": {"a": 3.806, "b": 16.546, "c": 12.283}, "sites": [["Ca", "4a", 0, 0.095, 0], ["Ca", "4a", 0, 0.1248, 0.3507], ["Zn", "4a", 0, 0.4417, 0.2229], ["Zr", "4a", 0, 0.2161, 0.639], ["S", "4a", 0, 0.0597, 0.615], ["S", "4a", 0, 0.2769, 0.9939], ["S", "4a", 0, 0.2973, 0.2792], ["S", "4a", 0, 0.3661, 0.6639], ["S", "4a", 0, 0.4998, 0.3887]], "relaxed_in": "r²SCAN", "starting_structure": "a calculated one from the Alexandria database"}, "values": {"mean_charges_e": {"Ca": 1.55, "Zn": 0.93, "Zr": 2.21, "S": -1.25}, "charges_of_unlike_sites_e": {"S1": -1.11, "S2": -1.29, "S3": -1.21, "S4": -1.35, "S5": -1.28}, "mean_basin_volumes_Å3": {"Ca": 13.8, "Zn": 12.4, "Zr": 12.4, "S": 28.2}}, "ground_state": {"method": "r²SCAN", "program": "our DFT code", "energy_above_hull_meV_per_atom": 60, "magnetic_order": "none"}, "run_times": {"this_property": ["Our DFT code, r²SCAN single point with Bader charges (18 atoms, 120 k-points): 43 s on 4 vCPUs (AMD EPYC)."]}}